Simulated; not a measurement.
{"formula": "Hg2PaCl5", "space_group": "I4/mmm", "property": "optical response and colour of a metal", "method": {"name": "r²SCAN+rVV10", "program": "dft", "known_error": "In our tests on 21 metals, its reflectance near 633 nm missed the measured one by 4 percentage points in the median, but by 19 to 28 in copper, TiN and AuAl₂, and in an earlier test by 38 in VN."}, "notes": ["The spectrum is that of independent particles, without local fields or spin–orbit coupling. The free electrons' damping isn't calculated, but taken as 0.1 eV. The transitions between bands are smeared by 0.1 eV, and their lifetimes, which would smooth peaks and dips, are left out.", "The lowest plasmon is taken as the first energy at which ε₁ rises through zero with an ε₂ under 2, or under 5 if that zero is sharp. The strongest peak of energy loss can lie far higher.", "The remaining notes are on the crystal's structure and ground state.", "Few compounds of Pa have been made, so a missing competing phase is likelier than usual.", "A partly filled 5f shell has several states in r²SCAN, and a calculation can end in one that is up to 0.1 eV per atom above the lowest, with another gap and another ranking of the magnetic orders.", "r²SCAN+rVV10 can give a metal moments that are too large, or that the real one lacks, and can choose the wrong order."], "caution": "The crystal's structure or ground state is in some doubt; see the notes after the results.", "structure": {"cell": {"a": 9.589, "c": 5.495}, "sites": [["Hg", "4d", 0, 0.5, 0.25], ["Pa", "2a", 0, 0, 0], ["Cl", "2b", 0, 0, 0.5], ["Cl", "8h", 0.1872, 0.1872, 0]], "relaxed_in": "r²SCAN+rVV10", "starting_structure": "a calculated one from the Alexandria database"}, "values": {"unscreened_plasma_energy_of_free_electrons_eV": 2.41, "least_unscreened_plasma_energy_over_polarisations_eV": 0.13, "polarisation_of_plasmon_and_onset": "along c", "lowest_plasmon_eV": 2.71, "interband_onset_eV": null, "width_of_clear_window_above_plasmon_eV": 1.0, "reflectance_percent": {"450 nm": 15, "550 nm": 38, "633 nm": 39, "650 nm": 39}, "permittivity_at_633_nm": {"ε1": 1.7, "ε2": 0.16}, "dip_in_reflectance": {"wavelength_nm": 410, "reflectance_percent": 10}, "interband_ε2": {"0.5 eV": 1.7, "0.75 eV": 0.25, "1 eV": 0.08, "1.25 eV": 0.05, "1.5 eV": 0.09, "2 eV": 0.08, "3 eV": 0.1, "5 eV": 0.97}, "colour_CIELAB": {"L*": 67, "a*": -9, "b*": 26, "C*": 28}, "sunlight_absorbed_by_an_opaque_piece_percent": 65, "daylight_through_a_10_nm_film_percent": 89, "width_of_hyperbolic_range_eV": 2.36, "absorption_of_a_small_sphere_in_water_um2_per_um3": {"400 to 700 nm": 21, "700 to 1350 nm": 2.1}, "mean_interband_ε2_from_800_to_2500_nm": 0.24}, "ground_state": {"method": "r²SCAN+rVV10", "program": "dft", "energy_above_hull_meV_per_atom": 67, "magnetic_order": "ferromagnetic", "kind_of_order_is_decided_in_this_method": false}, "notes_on_the_results": {"notes": ["A reflectance is a flat surface's at normal incidence, and the colour is that of its mirror reflection in daylight. They and ε are means over polarisations. The film is free-standing, and the sunlight is AM1.5G. The sphere is far smaller than the wavelength, and a value for a range is a mean over photon energy. The dip is the lowest clear local minimum from 390 to 750 nm, and its place is only rough.", "The crystal is so anisotropic that the film is calculated from the whole tensor of ε, and not from its mean. The film's value is the daylight that passes through flat grains which are much wider than the wavelength, averaged over all their orientations, for unpolarised light that falls face on. A single crystal 10 nm thick would pass 67 to 96%, depending on its orientation. A film whose grains are far smaller than its thickness would pass 84%, by Bruggeman's effective medium. We haven't tested either model of the grains against a measured film, and grains of a size between them can give a value outside both.", "The free electrons' plasma energy is 2.41 eV (0.1 across c and 4.2 along c). The plasmon is given for light polarised along c, where the crystal conducts best. With the transitions between bands, the lowest plasmon lies at 2.71 eV, where that polarisation's ε₁ rises through zero and ε₂, with the free electrons' part, is 0.14. By axis, the lowest plasmons are: none under 8 eV across c and 2.71 eV along c.", "Up to 8 eV, the mean ε₂ of the transitions between bands has local peaks of 2.6 at 4.4 eV and 5.6 at 6.2 eV. For light polarised along c, the ε₂ of the transitions between bands is already over 1 at 0.3 eV, the lowest energy that is looked at, so no onset is given. But it falls under 1 higher up. Counting only energies below 5 eV, it stays there longest from 0.70 eV, and that stretch ends at 3.71 eV. It stays under 1 from the plasmon up to 3.71 eV, which is a clear window of 1.00 eV.", "At 633 nm, by axis, ε is 4.3 + 0.06i across c and −3.5 + 0.36i along c. Depending on the polarisation, it reflects 12% across c and 92% along c, a contrast of 79 points by the unrounded values.", "Between 0.5 and 5 eV, a small sphere of it in water absorbs with its most prominent peak at 1.95 eV, where its cross-section for each volume is 189 μm² per μm³ and ε is −3.5 + 0.37i for the polarisation that absorbs most. The sphere's plasmon needs ε₁ near −3.5 and a small ε₂.", "From 0.3 eV, the lowest energy that is looked at, to 2.66 eV the crystal is hyperbolic: ε₁ is negative for one polarisation and positive for another, and in both larger in size than ε₂. The loss matters least at 1.27 eV, where ε is 4.1 + 0.03i across c and −13 + 0.96i along c. Its upper end is set by the negative ε₁, and just beyond it ε is −0.13 + 0.14i along c.", "These are the figures of the magnetic order that is given, and can change much with that order. The plasma energy and colour can be far off if the moments are false. Correlation, which makes the electrons of a narrow f band heavier, is left out, so the real plasma energies are probably lower. Local fields would change ε most for light polarised perpendicular to its chains. Its free electrons move almost only along one direction. Such a metal often opens a gap by a Peierls distortion, which needs a larger cell or less symmetry than the relaxation allows. r²SCAN+rVV10 misplaces the f levels of Pa, so the transitions from or to them are unreliable.", "The remaining notes are on the crystal's structure and ground state.", "The ground state's moments on protactinium are the spins alone, without the orbital moments that spin–orbit coupling brings. The real moments on protactinium, and their order, may be quite different, or they may vanish.", "The magnetic order is undecided, since the lowest states are too close to rank with confidence.", "r²SCAN puts the filled 5f levels of protactinium too high and the empty ones too low, which can close a gap, and then makes its magnetic order unreliable. Such salts are usually insulators, so the real crystal may well have a gap."]}, "run_times": {"this_property": ["r²SCAN+rVV10 single point with independent-particle optics (8 atoms, 360 k-points, 80 empty bands, k·p interpolation between the k-points, spin-polarised): 12 min on 16 vCPUs (Intel Xeon)."]}}